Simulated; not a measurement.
{"material": "amorphous Ge₂₁Si₁₅Te₆₄", "family": "chalcogenide glasses", "design": {"Ge": 21, "As": 0, "Sb": 0, "Si": 15, "Ga": 0, "chalcogens": {"Te": 100}}, "nominal_atomic_percent": {"Ge": 21, "Si": 15, "Te": 64.0}, "method": "A learned potential (a NEP fitted to r²SCAN-D3) cooled 16 melts of about 400 atoms from 1400 K at 0.5 K/ps in LAMMPS. The melts were cooled under 0.1 GPa, which was then released. The densities and neighbours are the potential's, at 300 K, over the 16 that stayed amorphous. The mean coordination counts an atom's neighbours, which lie within 1.18 times the sum of the covalent radii. The neighbours are counted in the same way. The rest are means over small cells, which the potential quenched faster. r²SCAN-D3 in the DFT code relaxed the atoms without spin, in a cell whose volume the potential had set, and HSE06 was run on the result. A gap lies between a cell's highest filled and lowest empty levels at Γ. The gap without tail states leaves about four orbitals per hundred atoms out of each band. The formation energy is from the elements' crystals, with no correction. The quench is many orders of magnitude faster than any real melt's, and the glass has no hydrogen or pores, so a deposited film may be denser or lighter. This composition may crystallise or unmix when it is really melted. In tests r²SCAN-D3 lowered the potential's resting cells by 20 to 75 meV/atom, so the potential's structures are approximate.", "check_against_measurements": {"summary": "This method's density was compared with 44 bulk chalcogenide glasses. It was 5% low on average and 12% low at worst, and a change between any two was off by 4.4% (root mean square). Between like glasses of one series it did no better than keeping the volume of an atom constant. The error follows the composition, for a reason that is unchecked. Ge–As–Se glasses with at most 25% Ge and at least 60% Se were 6 to 10% too light and GeS₂ 12%, while selenides with 33 to 40% Ge were within 2%, glasses with Ga within about 3%, and tellurides 0 to 5% too light. The number density is the same quantity over the known mean mass, so it has the same errors. No deposited film was compared, and nor was any gap, formation energy or coordination number.", "properties": {"density": {"bar": "met", "least_change_taken_as_resolved": "13%"}, "number density": {"bar": "met", "least_change_taken_as_resolved": "13%"}}}, "density_g_per_cm3": {"mean": 4.804, "standard_error": 0.01}, "atoms_per_nm3": {"mean": 28.61, "standard_error": 0.062}, "mean_coordination": {"mean": 2.761, "standard_error": 0.007}, "formation_energy_ev_per_atom": {"mean": 0.04, "standard_error": 0.003}, "r2scan_gap_ev": {"mean": 0.506, "standard_error": 0.06}, "r2scan_gap_without_tail_states_ev": {"mean": 1.08, "standard_error": 0.023}, "hse06_gap_ev": {"mean": 0.777, "standard_error": 0.07}, "hse06_gap_without_tail_states_ev": {"mean": 1.435, "standard_error": 0.023}, "each_glass_density_g_per_cm3": [4.891, 4.75, 4.816, 4.779, 4.816, 4.74, 4.807, 4.82, 4.812, 4.767, 4.819, 4.819, 4.736, 4.805, 4.845, 4.851], "neighbours": {"Ge": {"Ge": {"number": 0.365, "distance_angstrom": 2.553}, "Si": {"number": 0.106, "distance_angstrom": 2.426}, "Te": {"number": 3.277, "distance_angstrom": 2.698}}, "Si": {"Ge": {"number": 0.148, "distance_angstrom": 2.426}, "Si": {"number": 0.354, "distance_angstrom": 2.361}, "Te": {"number": 3.498, "distance_angstrom": 2.538}}, "Te": {"Ge": {"number": 1.075, "distance_angstrom": 2.698}, "Si": {"number": 0.82, "distance_angstrom": 2.538}, "Te": {"number": 0.252, "distance_angstrom": 2.874}}}, "small_cells": {"asked": 6, "relaxed": 6, "with_hse06": 6, "whose_relaxation_ended_early": 0, "with_crystalline_order": 0}, "run_times": ["a learned potential's quench at 0.5 K/ps in LAMMPS, 4 melts to a run, 4 runs (400 atoms): 3,989 to 4,137 s each on 4 vCPUs (Intel Xeon).", "a learned potential's quench of 6 small cells in LAMMPS (80 atoms): 245 s on 4 vCPUs (AMD EPYC).", "r²SCAN-D3 relaxation, 6 runs (80 to 81 atoms): 161 to 394 s each on 16 vCPUs (AMD EPYC, Intel Xeon).", "r²SCAN-D3 single point, 6 runs (80 to 81 atoms): 10 to 18 s each on 16 vCPUs (AMD EPYC, Intel Xeon).", "HSE06 single point, 6 runs (80 to 81 atoms): 30 to 99 s each on 16 vCPUs (AMD EPYC, Intel Xeon)."]}